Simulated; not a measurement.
{"formula": "V6FeSi", "space_group": "Pm-3", "property": "plasma frequency and Fermi velocity", "method": {"name": "r²SCAN", "program": "The DFT code and BoltzTraP2 26.3.1", "known_error": "In our tests on 28 metals, its plasma frequencies missed the measured ones by 13% in the median and were mostly too high, most of all in the magnets Fe and FeSn, at 1.7 and 2.6 times the measured."}, "notes": ["BoltzTraP2 interpolated the bands from 1030 irreducible k-points. The sums over the Fermi surface are at 300 K, without spin–orbit coupling. The plasma frequency is Drude's, unscreened. All electrons are taken to have one mean free path λ, which isn't calculated. Correlations that make electrons heavier are left out.", "These are the figures of the magnetic order that is given, and can change much with that order.", "The remaining notes are on the crystal's structure and ground state.", "r²SCAN puts the magnetic metals Cr, Fe and Co too low in energy beside many of their compounds, so one that has been made can seem unstable, most of all where that element is among its competing phases.", "r²SCAN can give a metal moments that are too large, or that the real one lacks, and can choose the wrong order."], "values": {"plasma_frequency_eV": 2.66, "rms_fermi_velocity_1e5_m_per_s": 2.0, "resistivity_times_mean_free_path_1e-16_ohm_m2": 15.3}, "structure": {"cell": {"a": 4.655}, "sites": [["V", "6f", 0.2461, 0, 0.5], ["Fe", "1a", 0, 0, 0], ["Si", "1b", 0.5, 0.5, 0.5]], "relaxed_in": "r²SCAN", "starting_structure": "a guess, made by putting other elements into a known structure and scaling its cell"}, "ground_state": {"method": "r²SCAN", "program": "dft", "energy_above_hull_meV_per_atom": 17, "magnetic_order": "antiferromagnetic"}, "notes_on_the_results": {"notes": ["On their own k-mesh, these sums have 0.85 states per eV and atom at the Fermi level."]}, "run_times": {"this_property": ["r²SCAN single point with band energies, 11 runs (16 atoms, 432 k-points, spin-polarised): from 13 s (bands at 61 k-points) to 56 s (bands at 396 k-points) on 16 vCPUs (AMD EPYC), summing to 8.1 min.", "BoltzTraP2, band interpolation and Boltzmann transport, 5 runs (16 atoms, 22 bands): from 5 s (24 irreducible k-points) to 21 s (1,030 irreducible k-points) on 4 vCPUs (AMD EPYC), summing to 46 s.", "Together these used 2.2 vCPU-hours."]}}